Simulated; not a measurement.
{"film": "Ni2Al3", "face": "Ni₂Al₃(10-11)", "precursor": "Ni(PF3)4", "co_reactants": ["AlCl3", "H2"], "about": "A calculated cycle of thermal atomic layer deposition (ALD), in growth on one face of the film itself, so it says nothing of nucleation on another material. Its values are calculated, and use a measurement only where they say so. The precursor and the process may never have been tried, and volatility wasn't calculated. * marks an adsorbed species, (g) a gas and (s) a solid. Formulas show which atoms are joined, and no multiple bonds.", "caveat": "In rev-vdW-DF2's tests of this slab with Cl, CO and an adatom, a finer k-mesh than the energies' moved an energy of adsorption by up to 0.01 eV (0.9%), a wider cell (where the site was the same) by 0.01 eV (0.9%), and more held layers by 0.04 eV (2.9%), where the percentages are of those energies' mean size.", "series": ["Thermal ALD on Ni₂Al₃(10-11) with AlCl3 and then H2, in which the metal's precursor changes", "Thermal ALD on Ni₂Al₃(10-11) from Ni(PF3)4, in which the co-reactant changes", "Thermal ALD from Ni(PF3)4 and AlCl3 and then H2, in which the film or its face changes"], "conditions": "Ni(PF3)4 at 10 Pa for 2 s, then AlCl3 at 100 Pa for 10 s, then H2 at 100 Pa for 10 s, each followed by 5 s in vacuum. Single AlCl3 units are in equilibrium with larger molecules, which are taken to land as such units with no barrier.", "method": {"slab": "The slab was cut from the crystal at rev-vdW-DF2's lattice (a = 4.023, c = 4.895 Å), and is 8.5 Å thick, with its lowest 56% of atoms held and Al outermost. In rev-vdW-DF2 it had the lowest surface energy of 27 endings of 9 low-index faces that aren't polar, each in its smallest cell, at chemical potentials midway between those of the film's equilibria with its two neighbouring solids.", "dft": "Plane-wave PAW DFT in our DFT code. Each adsorbed fragment and each step was calculated alone on a slab about 11 to 14 Å wide. Learned potentials proposed poses and paths, and rev-vdW-DF2 gave the structures and the adsorbates' harmonic vibrations. r²SCAN+rVV10, optB88-vdW and RPBE are single points on those. optB88-vdW is close kin to rev-vdW-DF2, so their agreement shows little. RPBE has no dispersion, and can leave a molecule unbound on those structures, which acts as a false barrier to its landing, so its kinetics means little for bulky precursors.", "network": "The steps were listed by rule: the loss of each ligand, the scissions of small fragments, chosen transfers of H and of ligands, and the ways to volatile products. A step outside that list may be faster. A metal complex or silane that any of our cycles doses is taken only in the pose in which it lands, even where a step makes it on the face. Some have a form that is lower by 0.2 to about 2 eV, so such a step can be far too slow. The co-reactant by itself runs on all this cycle's steps, which depend on the precursor's ligands, so its own deposit, and whether growth counts as self-limited, can differ greatly between cycles on one face.", "rates": "Harmonic transition-state theory, on the adsorbates' own modes less a saddle's lowest, with those under 50 cm⁻¹ raised to that, and ideal gases with their full entropy. There's no tunnelling, and equivalent paths count once. Diffusion and a molecule's landing in its adsorbed state are assumed to have no barrier. An atom joins or leaves a solid, with no barrier, as a bare adatom. On a flat face a lone one usually lies well above the solid, so the last ligand may leave more easily at a real step or island. A metal atom can also do so with one of the face's O, as at a kink, and in a further run with one halogen. Either can give etching, which may or may not be real. Where DFT's layers of a compound film's own elements, or of Al or Zn, gather into islands, atoms also pass straight between those and the solids, which can speed etching as well as growth, though a step's values are a lone adatom's. Other atoms first have to leave theirs.", "simulation": "Our own mean-field rate equations, with 15 sites a nm² and nothing fitted to measurements, ran from the clean face for up to 100 cycles. Residues can go on building up for thousands, so even a growth that isn't marked as still changing may later fall, or stop. By-products never return, one with a metal, Si or B but no C or H leaves no faster than its vapour pressure in that functional allows (where it isn't also a reactant, and the calculated solids and 100 Pa of O2 can make it up; RPBE's is often many powers of ten above the others', and can give false etching), and the face keeps its structure. In a cycle, residues stay on top and block the face, and a solid that their chemical potentials favour is only noted. The precursor was also run by itself, on the steps that all its cycles on this face share, and once more with its metal's carbides, nitrides, oxides and phosphides free to grow and one atomic layer of the film within reach. Any carbon of its own can also become graphite, with no barrier, in a third such run, and in no other. In those three its own O, and its N except on a nitride, are crowded as its other fragments are. No other solid has a surface of its own, so the model can miss the growth of an oxide that ends a real window. The cycles ended sooner only where they repeated exactly, or were very slow to integrate. Any others are marked as still changing if their deposit varied by over 5% plus 0.005 atoms a nm² in the last 30, unless they swing. A swing's mean can depend on the time steps. The metal and each calculated compound of the film's two elements can grow, with no barrier to nucleation or to mixing, though a bare metal atom reaches a compound only through its pure solid, and one atomic layer of the earlier film can react in each cycle, or in the whole of a reactant's run by itself. Many windows rest on that depth. Bare foreign adatoms that are under 1e-20 a site name no solid, unless the face also holds islands of them, or bare carbon chains.", "crowding": "A fragment's binding weakens as in DFT's layers of it, or of one with the same two or more atoms other than H, and steeply beyond the densest, which a small cell can make too sharp for a large ligand. Any other, and NH3, is raised by the layer's spreading pressure times its van der Waals footprint, and if it's volatile by at most its binding. Any attraction in DFT's layers is left out, unless single atoms gather into islands. A gas with a calculated vapour pressure counts as volatile above 1e-4 Pa, a sharp switch that can itself start or stop the growth. Only this cycle's own layers lend their curves, so another cycle on this face may crowd the same fragment differently. A molecule that may lie on top of the layer takes almost no room, so one that evaporates slowly can pile up past a layer. A metal complex's saddle is raised as its reactants are, and any other by the mean of its two sides. There are no hydrogen bonds between unlike species, so NH3 and H2O are hindered too much. In 5678 of our rev-vdW-DF2 calculations of a fragment or a saddle in a layer of another, made after this rule was chosen, the mean rise was 0.52 eV, and 0.80 eV by this rule, whose mean error was 0.50 eV (77% of the rises' mean size). 40% of those layers were of O, CO, Cl or F, and 75% on pure metals. A full layer can jam, since a step's products need their whole size in it, which can give a false lack of growth. Growth can be very sensitive to those sizes: making one residue 7% smaller cut one cycle's a hundredfold, and giving fragments that differ only in H their own sizes, in place of one, moved some onsets by over 200 K, in several functionals alike. The model also assumes that H crowds only H, that bare metal atoms crowd only each other, that a co-reactant's own O, N, halogen, Si, B, Al or Zn species crowd only each other (but for O beside a halide or oxide precursor), and that all the rest crowd each other. In DFT's layers those groups do crowd each other. The assumption stands in for a real layer's defects and for reactions on top of it, so the groups' amounts can add up to more than a real face holds. One further run has a single group."}, "checks_against_measurements": ["This model missed our pass mark against published processes (70% of each outcome right, and temperatures within 50 K, better than guessing their median and 75% in order). So did an earlier version, whose cases guided its changes. It ran at its own doses, on flat faces, and is fitted to no case, but wasn't built blind to any. Growth counted, self-limited or not, at any temperature that the paper tried, unless one foreign solid stayed favoured. The figures are rev-vdW-DF2's. Its new cases are too few for a pass. Of 6 processes that grew the metal, it grew it in 3, but all of those are just old cases with one more dose. In 6 that grew an oxide or a nitride, it grew no metal, but nothing else either. For 7 precursors, its temperatures of decomposition were a mean 219 K from the published ones (42% of the absolute temperature; +162 K with its sign), or 120 K (23%; +40 K) if their carbon can become graphite, against 85 K for guessing their median. Many of the published ones are only upper bounds, and one is disputed. On the old cases, which are no test of the changes, it grew the metal in 19 of the 24 that did (RPBE in 4, and rev-vdW-DF2 in 2 if every adsorbate crowds every other), and wrongly in 3 of the 11 that didn't. It was off by 78 K (16%; +58 K) in 18 lowest reported temperatures of growth, against 47 K for guessing, and by 267 K (50%; +255 K) in 8 of decomposition, or 126 K (24%; +37 K) with graphite, against 86 K. Temperatures outside 50 to 650 °C count as those ends, and without graphite 9 of the 15 precursors didn't decompose below 650 °C. Most of the processes that grew the metal burn the ligands of Ru, Rh or Ir, and none confirms the model's growth from a chloride, or of a silicide or an aluminide.", "The model also missed our pass mark on published processes for Co, Cu, Ni, Pt, W and four nitrides, with no silicide or aluminide among them. They were listed beforehand, but the model was then changed after runs on closely related cycles, and a few weren't calculated. In rev-vdW-DF2 it grew the metal in 13 of 15 that did (7 if every adsorbate crowds every other, and 4 in RPBE), though two of those were only a Cu precursor's own decomposition. The count stayed at 13 until more of nitrogen's steps were added, which made it 14, but that came after these results had been seen, so the gain is no test. It grew the metal in just 2 of 12 more that had been set aside as poorer tests. It grew a conducting nitride in 2 of 10 that did, and only from 450 °C. Of 28 that gave an oxide, another nitride or nothing, it wrongly grew the conductor in 11 (4 with that crowding), and nothing in 14. With O₂ or O₃ as the only co-reactant, all 12 processes of Co, Cu, Ni and W really gave oxides, but it gave the metal in 7. It was off by a mean 122 K (23% of the absolute temperature; +89 K with its sign) in 11 lowest reported temperatures of growth, most of all on the nitrides, against 79 K for guessing their median. In 11 temperatures of decomposition, many only bounds and none on Cu or Ni, it was off by 264 K (51%; +264 K), or 135 K (26%; +84 K) with graphite, against 66 K. Those figures count as 650 °C the 2 that didn't grow below that, and the 7 that didn't decompose (1 with graphite).", "Against the tabulated enthalpies of 26 whole reactions of 12 precursors (halides, carbonyls and RuO₄), for each molecule of precursor, the mean absolute error was 1.57 eV (47% of the mean size) in rev-vdW-DF2, 1.59 (47%) in r²SCAN+rVV10, 1.94 (57%) in optB88-vdW and 1.76 (52%) in RPBE. Every one was too far uphill in every method, so the methods' spread doesn't show this error. VASP repeated three of them in all but RPBE, and was a further 0.05 to 0.36 eV uphill (2% to 13% of the error). In rev-vdW-DF2, 93 differences between them of over 0.3 eV (5.1 on average) were 15% off, and 95% had the right sign. So rev-vdW-DF2 missed our pass mark (0.5 eV and 15%). For 3 that burn two precursors' ligands, the mean absolute error was 5.53 eV (8.9% of the mean size) in rev-vdW-DF2, 4.46 (7.1%) in r²SCAN+rVV10, 5.67 (9.1%) in optB88-vdW and 4.88 (7.8%) in RPBE. So rev-vdW-DF2 missed our pass mark (the same).", "Against 15 barriers of small molecules on Ru, Rh, Ir and NiAl, derived from measurements (three are those of functionals that match molecular beams, one of them RPBE), the mean absolute error was 0.41 eV (46% of the mean size) in rev-vdW-DF2, 0.50 (55%) in r²SCAN+rVV10, 0.35 (39%) in optB88-vdW and 0.16 (18%) in RPBE. On average rev-vdW-DF2 put the 7 from the gas 0.56 eV (77%) too low, the 5 splittings on the surface 0.29 eV (31%) too low and the 3 recombinations 0.28 eV (22%) too high. In rev-vdW-DF2, 29 differences between them of over 0.2 eV (0.87 on average) were 58% off, and 86% had the right sign. So rev-vdW-DF2 missed our pass mark (0.2 eV and 25%, with differences under 50% off and 85% right in sign). RPBE met it. Trends between faces are barely tested. No measured case had a halogen, a precursor or a large ligand, or was on Mo or a silicide.", "Against 9 binding energies of H, O and small molecules on Ru, Rh and Ir, derived from measurements, the mean absolute error was 0.33 eV (29% of the mean size) in rev-vdW-DF2, 0.49 (43%) in r²SCAN+rVV10, 0.33 (29%) in optB88-vdW and 0.29 (25%) in RPBE. In rev-vdW-DF2, all of them were too strong. RPBE's error is mostly that of NH₃ and two alkanes, which it binds too weakly or not at all. In rev-vdW-DF2, 7 differences between them of over 0.2 eV (0.61 on average) were 25% off, and 100% had the right sign. So rev-vdW-DF2 missed our pass mark (0.2 eV and 25%, with differences under 50% off and 85% right in sign). Trends between faces are barely tested. No measured case had a halogen, a precursor or a large ligand, or was on Mo or a compound."], "this_network": {"fragments": 41, "steps": {"with a saddle": 39, "with no saddle on their lowest proposed path": 3, "with an estimated top": 2, "dropped, since a fragment of theirs falls apart by itself": 2}, "layers": 9}, "how_steps_are_given": "Each functional's list is the reaction energy and the barrier (electronic, in eV), and log10 of the rate constant per second at 200, 300 and 400 °C. All are for the bare face, and count from reactants that lie apart, so crowding changes them. A rate is the constant times each reactant's coverage, and a landing's is for one site at its dose's pressure. The bonds and the prefactor are rev-vdW-DF2's, and the prefactor goes with the electronic barrier at 300 °C. The lists of fastest steps rank only scissions, chosen transfers and desorption, and not additions or most other reverse steps, which may be faster.", "cycle": {"simulation": "rev-vdW-DF2's at 400 °C", "outcome": "no growth of Ni2Al3", "route": "A closed route for one unit of film, which doesn't run at any useful rate. It's pieced together from the commonest steps in any of that simulation's cycles, with a preference for taking up a co-reactant and for ordinary by-products.", "net": {"reaction": "2 Ni(PF3)4(g) + 3/2 [AlCl3]2(g) + 9/2 H2(g) → Ni2Al3(s) + 8 PF3(g) + 9 HCl(g)", "electronic energy, and free energy at 200, 300 and 400 °C with each gas at 1 bar, in eV": {"rev-vdW-DF2": [11.59, 4.35, 2.95, 1.58], "r²SCAN+rVV10": [13.67, 6.42, 5.02, 3.66], "optB88-vdW": [12.35, 5.1, 3.71, 2.34], "RPBE": [9.97, 2.72, 1.33, -0.04]}, "agreement": "The functionals agree on the sign at 300 °C, where they differ by up to 3.69 eV, or 113% of its mean size.", "by_other_methods": {"about": "Enthalpy at 298 K, partly from measurement. The gases and the solid's free atoms are in each method, in Gaussians, with rev-vdW-DF2's vibrations. The atoms condense by their elements' measured enthalpies of sublimation (CRC Handbook, 2000), and a compound forms from its elements in rev-vdW-DF2. It has no spin–orbit coupling, whose lowering of a heavy atom would put deposition further downhill. No rate or simulation uses it. Against the tabulated enthalpies of 12 reductions of gaseous halides and oxides by H₂, the mean absolute error was 0.46 eV (20% of the mean size) in ωB97M-V, 0.55 (23%) in ωB97M(2) and 0.35 (15%) in CCSD(T). So ωB97M-V missed our pass mark (0.5 eV and 15%). On the 26 reactions by which the slabs' methods were checked, the mean absolute error was 0.72 eV (21% of the mean size) in ωB97M-V, 0.85 (25%) in ωB97M(2) and 0.32 (9.4%) in CCSD(T). On the 3 that burn ligands, the mean absolute error was 1.68 eV (2.7% of the mean size) in ωB97M-V, 1.68 (2.7%) in ωB97M(2) and 0.32 (2.1%) in CCSD(T) (on the 1 that gave a value). No scored case had Rh or Ir. The double hybrid ωB97M(2) can break down on Ni and Co complexes: it gives 4.0 eV for Ni(CO)4 → Ni + 4 CO, over twice CCSD(T)'s 1.9. No scored case had Co.", "enthalpy_at_25_°C_eV": {"CCSD(T)": 11.99, "ωB97M-V": 10.4, "ωB97M(2)": 15.68}}}, "doses": [{"dose": "Ni(PF3)4", "sum": "2 Ni(PF3)4(g) → 2 Ni* + 8 PF3(g)", "steps": [{"step": "Ni(PF3)4(g) → Ni(PF3)4*", "times": "2", "rev-vdW-DF2": [-0.5, 0.0, 3.6, 3.6, 3.3], "r²SCAN+rVV10": [-0.57, 0.0, 3.6, 3.6, 3.5], "optB88-vdW": [-0.68, 0.0, 3.6, 3.6, 3.5], "RPBE": [0.2, 0.2, -3.0, -2.4, -2.0]}, {"step": "Ni(PF3)4* → Ni(PF3)3* + PF3*", "times": "2", "note": "Its top isn't a converged saddle, but is held where a learned potential's was.", "rev-vdW-DF2": [-2.36, 5.4, 6.7, 7.6], "r²SCAN+rVV10": [-2.32, 0.97, 3.2, 4.9, 6.1], "optB88-vdW": [-2.4, 0.68, 6.4, 7.5, 8.3], "RPBE": [-1.64, 1.47, -2.0, 0.6, 2.4], "log10_prefactor": 13.5}, {"step": "Ni(PF3)3* → Ni(PF3)2* + PF3*", "times": "2", "note": "Its lowest proposed path had no saddle. Any further barrier is the height of a pose on that path over the lowest one.", "rev-vdW-DF2": [-2.0, 0.03, 12.8, 12.9, 13.0], "r²SCAN+rVV10": [-2.06, 0.0, 13.0, 13.1, 13.1], "optB88-vdW": [-2.03, 0.05, 12.5, 12.7, 12.8], "RPBE": [-1.81, 0.2, 11.0, 11.4, 11.7], "log10_prefactor": 13.2}, {"step": "Ni(PF3)2* → Ni(PF3)* + PF3*", "times": "2", "rev-vdW-DF2": [-0.39, 1.09, 1.4, 3.4, 4.8], "r²SCAN+rVV10": [-0.04, 1.28, -0.7, 1.7, 3.4], "optB88-vdW": [-0.48, 1.08, 1.4, 3.4, 4.8], "RPBE": [-0.28, 1.17, 0.5, 2.6, 4.1], "bonds_at_the_saddle": "Ni–P 2.61 Å", "log10_prefactor": 12.9}, {"step": "Ni(PF3)* → Ni* + PF3*", "times": "2", "rev-vdW-DF2": [-0.16, 0.94, 3.2, 4.9, 6.1], "r²SCAN+rVV10": [0.12, 1.12, 1.4, 3.4, 4.8], "optB88-vdW": [-0.28, 0.9, 3.7, 5.3, 6.5], "RPBE": [0.01, 0.95, 3.1, 4.9, 6.1], "bonds_at_the_saddle": "Ni–P 2.98 Å", "log10_prefactor": 13.2}, {"step": "PF3* → PF3(g)", "times": "8", "rev-vdW-DF2": [1.82, 1.82, -2.6, 0.6, 2.9], "r²SCAN+rVV10": [1.93, 1.93, -3.8, -0.3, 2.0], "optB88-vdW": [1.91, 1.91, -3.5, -0.1, 2.2], "RPBE": [1.19, 1.19, 4.1, 6.1, 7.6], "log10_prefactor": 16.6}]}, {"dose": "AlCl3", "sum": "3/2 Ni5Al3(s) + 3/2 [AlCl3]2(g) + 2 Ni* → 5/2 Ni2Al3(s) + 9/2 NiCl2*", "steps": [{"step": "[AlCl3]2(g) → 2 AlCl3*", "times": "3/2", "rev-vdW-DF2": [-3.86, 0.0, 4.6, 3.9, 2.5], "r²SCAN+rVV10": [-3.89, 0.0, 4.7, 4.5, 3.7], "optB88-vdW": [-4.0, 0.0, 4.7, 4.1, 2.8], "RPBE": [-2.7, 0.0, 2.6, 1.1, 0.0]}, {"step": "AlCl3* → AlCl2* + Cl*", "times": "3", "rev-vdW-DF2": [0.09, 0.48, 8.0, 8.9, 9.5], "r²SCAN+rVV10": [0.19, 0.53, 7.4, 8.4, 9.1], "optB88-vdW": [0.11, 0.49, 7.8, 8.7, 9.4], "RPBE": [-0.02, 0.45, 8.2, 9.1, 9.7], "bonds_at_the_saddle": "Al–Cl 3.31 Å", "log10_prefactor": 13.1}, {"step": "AlCl2* → AlCl* + Cl*", "times": "3", "rev-vdW-DF2": [-0.5, 0.18, 10.6, 10.9, 11.2], "r²SCAN+rVV10": [-0.6, 0.09, 11.5, 11.7, 11.8], "optB88-vdW": [-0.46, 0.2, 10.4, 10.7, 11.0], "RPBE": [-0.63, 0.2, 10.3, 10.7, 10.9], "bonds_at_the_saddle": "Al–Cl 2.92 Å", "log10_prefactor": 12.5}, {"step": "1/3 Ni5Al3(s) → 5/3 Ni(s) + Al*", "times": "3/2", "reaction_energy_eV": {"rev-vdW-DF2": 1.44, "r²SCAN+rVV10": 1.47, "optB88-vdW": 1.36, "RPBE": 1.35}}, {"step": "AlCl* → Al* + Cl*", "times": "3", "rev-vdW-DF2": [-0.33, 0.41, 8.2, 8.9, 9.4], "r²SCAN+rVV10": [-0.34, 0.52, 6.9, 7.9, 8.6], "optB88-vdW": [-0.32, 0.39, 8.3, 9.0, 9.5], "RPBE": [-0.12, 0.69, 5.1, 6.4, 7.3], "bonds_at_the_saddle": "Al–Cl 3.09 Å", "log10_prefactor": 12.5}, {"step": "2/9 Ni5Al3(s) + Al* → 5/9 Ni2Al3(s)", "times": "9/2", "reaction_energy_eV": {"rev-vdW-DF2": -0.64, "optB88-vdW": -0.61, "RPBE": -0.58}}, {"step": "Ni(s) → Ni*", "times": "5/2", "reaction_energy_eV": {"rev-vdW-DF2": -0.06, "r²SCAN+rVV10": 0.2, "optB88-vdW": -0.13, "RPBE": -0.2}}, {"step": "Ni* + Cl* → NiCl*", "times": "9/2", "rev-vdW-DF2": [-0.13, 0.2, 10.4, 10.8, 11.0], "r²SCAN+rVV10": [-0.29, 0.17, 10.7, 11.0, 11.3], "optB88-vdW": [-0.11, 0.21, 10.3, 10.7, 11.0], "RPBE": [-0.12, 0.23, 10.1, 10.5, 10.8], "bonds_at_the_saddle": "Ni–Cl 3.02 Å", "log10_prefactor": 12.5}, {"step": "NiCl* + Cl* → NiCl2*", "times": "9/2", "rev-vdW-DF2": [0.26, 0.37, 8.6, 9.3, 9.8], "r²SCAN+rVV10": [0.16, 0.36, 8.7, 9.4, 9.9], "optB88-vdW": [0.26, 0.36, 8.8, 9.4, 9.9], "RPBE": [0.29, 0.41, 8.3, 9.0, 9.6], "bonds_at_the_saddle": "Ni–Cl 2.96 Å", "log10_prefactor": 12.6}]}, {"dose": "H2", "sum": "3/2 Ni2Al3(s) + 9/2 NiCl2* + 9/2 H2(g) → 3/2 Ni5Al3(s) + 9 HCl(g)", "steps": [{"step": "NiCl2* → NiCl* + Cl*", "times": "9/2", "rev-vdW-DF2": [-0.26, 0.12, 11.2, 11.5, 11.6], "r²SCAN+rVV10": [-0.16, 0.2, 10.4, 10.8, 11.0], "optB88-vdW": [-0.26, 0.1, 11.4, 11.6, 11.7], "RPBE": [-0.29, 0.12, 11.3, 11.5, 11.6], "bonds_at_the_saddle": "Ni–Cl 2.96 Å", "log10_prefactor": 12.5}, {"step": "H2(g) → H2*", "times": "9/2", "rev-vdW-DF2": [-0.05, 0.0, 5.8, 5.7, 5.7], "r²SCAN+rVV10": [-0.05, 0.0, 5.8, 5.7, 5.7], "optB88-vdW": [-0.06, 0.0, 5.8, 5.7, 5.7], "RPBE": [0.01, 0.01, 5.8, 5.7, 5.7]}, {"step": "NiCl* → Ni* + Cl*", "times": "9/2", "rev-vdW-DF2": [0.13, 0.33, 9.1, 9.7, 10.1], "r²SCAN+rVV10": [0.29, 0.45, 7.8, 8.6, 9.2], "optB88-vdW": [0.11, 0.31, 9.3, 9.8, 10.3], "RPBE": [0.12, 0.35, 8.9, 9.5, 10.0], "bonds_at_the_saddle": "Ni–Cl 3.02 Å", "log10_prefactor": 12.6}, {"step": "H2* → 2 H*", "times": "9/2", "rev-vdW-DF2": [-0.8, 0.24, 8.2, 8.4, 8.6], "r²SCAN+rVV10": [-0.92, 0.27, 7.9, 8.2, 8.4], "optB88-vdW": [-0.87, 0.26, 8.0, 8.3, 8.5], "RPBE": [-0.73, 0.32, 7.3, 7.7, 8.0], "bonds_at_the_saddle": "H–H 0.92 Å", "log10_prefactor": 10.6}, {"step": "Cl* + H* → HCl*", "times": "9", "rev-vdW-DF2": [2.22, 2.23, -10.2, -6.1, -3.1], "r²SCAN+rVV10": [2.38, 2.39, -11.8, -7.4, -4.3], "optB88-vdW": [2.33, 2.34, -11.3, -7.0, -3.9], "RPBE": [2.14, 2.19, -9.7, -5.6, -2.8], "bonds_at_the_saddle": "Cl–H 1.39 Å", "log10_prefactor": 13.6}, {"step": "HCl* → HCl(g)", "times": "9", "rev-vdW-DF2": [0.28, 0.28, 11.2, 11.6, 11.8], "r²SCAN+rVV10": [0.29, 0.29, 11.0, 11.5, 11.7], "optB88-vdW": [0.29, 0.29, 11.0, 11.5, 11.7], "RPBE": [0.01, 0.01, 13.0, 13.1, 13.1], "log10_prefactor": 14.0}, {"step": "Ni* → Ni(s)", "times": "9/2", "reaction_energy_eV": {"rev-vdW-DF2": 0.06, "r²SCAN+rVV10": -0.2, "optB88-vdW": 0.13, "RPBE": 0.2}}, {"step": "5/9 Ni2Al3(s) → 2/9 Ni5Al3(s) + Al*", "times": "27/10", "reaction_energy_eV": {"rev-vdW-DF2": 0.64, "optB88-vdW": 0.61, "RPBE": 0.58}}, {"step": "5/3 Ni(s) + Al* → 1/3 Ni5Al3(s)", "times": "27/10", "reaction_energy_eV": {"rev-vdW-DF2": -1.44, "r²SCAN+rVV10": -1.47, "optB88-vdW": -1.36, "RPBE": -1.35}}]}]}, "competing_reactions": {"fastest_steps_of_each_reactant_and_ligand": {"Ni(PF3)4*": [{"step": "Ni(PF3)4* → Ni(PF3)4(g)", "rev-vdW-DF2": [0.5, 0.5, 12.2, 12.9, 13.1], "r²SCAN+rVV10": [0.57, 0.57, 11.5, 12.3, 12.9], "optB88-vdW": [0.68, 0.68, 10.3, 11.4, 12.1], "RPBE": [-0.2, 0.0, 13.0, 13.1, 13.1], "log10_prefactor": 17.3}, {"step": "Ni(PF3)4* → Ni(PF3)3* + PF3*", "values": "as above"}], "AlCl3*": [{"step": "AlCl3* → AlCl2* + Cl*", "values": "as above"}, {"step": "AlCl3* → AlCl3(g)", "rev-vdW-DF2": [2.56, 2.56, -10.1, -5.6, -2.4], "r²SCAN+rVV10": [2.66, 2.66, -11.2, -6.4, -3.1], "optB88-vdW": [2.65, 2.65, -11.0, -6.3, -3.0], "RPBE": [1.81, 1.81, -2.1, 1.0, 3.2], "log10_prefactor": 17.0}], "H2*": [{"step": "H2* → H2(g)", "rev-vdW-DF2": [0.05, 0.05, 11.5, 11.4, 11.3], "r²SCAN+rVV10": [0.05, 0.05, 11.5, 11.4, 11.3], "optB88-vdW": [0.06, 0.06, 11.3, 11.3, 11.2], "RPBE": [-0.01, 0.0, 12.1, 11.9, 11.8], "log10_prefactor": 11.8}, {"step": "H2* → 2 H*", "values": "as above"}], "PF3*": [{"step": "PF3* → PF2* + F*", "note": "Its lowest proposed path had no saddle. Any further barrier is the height of a pose on that path over the lowest one. In DFT further bonds parted beyond its top.", "rev-vdW-DF2": [0.0, 13.0, 13.1, 13.1], "r²SCAN+rVV10": [-0.87, 0.0, 13.0, 13.1, 13.1], "optB88-vdW": [-0.78, 0.0, 13.0, 13.1, 13.1], "RPBE": [-0.94, 0.0, 13.0, 13.1, 13.1], "log10_prefactor": 13.1}, {"step": "PF3* → PF3(g)", "values": "as above"}]}, "the_precursor_alone": {"about": "One dose and purge of the precursor on the clean face at 400 °C, in rev-vdW-DF2's simulation.", "gases_given_off_less_taken_up_per_nm2": {"Ni(PF3)4(g)": -0.068, "AlF(g)": 0.053}, "left_on_each_nm2": {"F*": 0.76, "Al*": 0.39, "P*": 0.27}, "one_of_its_routes": "4 Ni2Al3(s) + Ni(PF3)4(g) → 3 Ni3Al4(s) + 12 F* + 4 P*", "steps": [{"step": "Ni(PF3)4(g) → Ni(PF3)4*", "values": "as above"}, {"step": "Ni(PF3)4* → Ni(PF3)3* + PF3*", "values": "as above"}, {"step": "Ni(PF3)3* → Ni(PF3)2* + PF3*", "values": "as above"}, {"step": "Ni(PF3)2* → Ni(PF3)* + PF3*", "values": "as above"}, {"step": "Ni(PF3)* → Ni* + PF3*", "values": "as above"}, {"step": "PF3* → PF2* + F*", "times": "4", "values": "as above"}, {"step": "PF2* → PF* + F*", "times": "4", "note": "Its lowest proposed path had no saddle. Any further barrier is the height of a pose on that path over the lowest one. In DFT further bonds parted beyond its top.", "rev-vdW-DF2": [-2.06, 0.0, 13.0, 13.1, 13.1], "r²SCAN+rVV10": [-2.21, 0.0, 13.0, 13.1, 13.1], "optB88-vdW": [-2.06, 0.0, 13.0, 13.1, 13.1], "RPBE": [-2.09, 0.0, 13.0, 13.1, 13.1], "log10_prefactor": 13.1}, {"step": "PF* → F* + P*", "times": "4", "rev-vdW-DF2": [-2.32, 0.39, 8.6, 9.3, 9.8], "r²SCAN+rVV10": [-2.53, 0.47, 7.8, 8.7, 9.3], "optB88-vdW": [-2.42, 0.35, 9.0, 9.7, 10.1], "RPBE": [-2.19, 0.46, 7.9, 8.7, 9.3], "bonds_at_the_saddle": "F–P 1.80 Å", "log10_prefactor": 12.8}, {"step": "Ni* → Ni(s)", "values": "as above"}, {"step": "3 Ni2Al3(s) → 2 Ni3Al4(s) + Al*", "times": "3/2", "reaction_energy_eV": {"rev-vdW-DF2": 0.41, "r²SCAN+rVV10": 0.43, "optB88-vdW": 0.48, "RPBE": 0.31}}, {"step": "2/3 Ni(s) + Al* → 1/3 Ni2Al3(s)", "times": "3/2", "reaction_energy_eV": {"rev-vdW-DF2": -0.96, "r²SCAN+rVV10": -1.05, "optB88-vdW": -0.91, "RPBE": -0.89}}]}, "by_thermodynamics": {"about": "Each reactant's most favourable overall reaction by itself or with the film, whatever its rate, among the calculated solids and this network's gases, by rev-vdW-DF2's free energy at 300 °C.", "Ni(PF3)4": {"reaction": "9 Ni2Al3(s) + Ni(PF3)4(g) → 4 AlF3(s) + 19 NiAl(s) + 4 AlP(s)", "electronic energy, and free energy at 200, 300 and 400 °C with each gas at 1 bar, in eV": {"rev-vdW-DF2": [-21.88, -20.61, -20.35, -20.09], "r²SCAN+rVV10": [-24.06, -22.79, -22.53, -22.26], "optB88-vdW": [-23.24, -21.97, -21.71, -21.44], "RPBE": [-17.87, -16.6, -16.34, -16.07]}, "agreement": "The functionals agree on the sign at 300 °C, where they differ by up to 6.19 eV, or 31% of its mean size."}, "AlCl3": {"reaction": "AlCl3(g) → 1/2 [AlCl3]2(g)", "electronic energy, and free energy at 200, 300 and 400 °C with each gas at 1 bar, in eV": {"rev-vdW-DF2": [-0.63, -0.22, -0.14, -0.06], "r²SCAN+rVV10": [-0.72, -0.3, -0.23, -0.15], "optB88-vdW": [-0.65, -0.24, -0.16, -0.08], "RPBE": [-0.46, -0.05, 0.03, 0.11]}, "agreement": "The functionals disagree on the sign at 300 °C, where they differ by up to 0.26 eV, or 186% of its mean size."}, "H2": "none"}, "decomposition_in_the_gas": {"method": "Single points in Gaussian bases in our DFT code, on PBE0-D3(BJ) structures, for the single steps that a search with the learned potential OrbMol-v2 found likeliest. Saddles have transition-state theory's rates, and bonds that break without one a ceiling, from rejoining at every collision. The rates are for 10 Pa of the vapour in 100 Pa of N2, and are forward ones alone, so less is lost where the products rejoin. Surfaces, chains and routes of several steps aren't counted, and can be far faster. Against 5 measured rates of silanes' and aluminium alkyls' eliminations at high pressure, the rates were off by a mean factor of 18.1 in ωB97M-V, 19.8 in PBE0-D3(BJ) and 86.0 in r²SCAN-D4. As free-energy barriers, in ωB97M-V, 8 differences between them of over 0.2 eV (0.68 on average) were 29% off, and 100% had the right sign. So ωB97M-V missed our pass mark (tenfold, with differences under 50% off and 85% right in sign). No transition metal's rate was checked, nor the slowing at low pressure. These rates aren't in the simulation.", "Ni(PF3)4": {"fastest_at_400_°C": "Ni(PF3)4 → Ni(PF3)3 + PF3", "log10 of a ceiling on the calculated channels' forward rate per second at 200, 300 and 400 °C": {"ωB97M-V": [4.4, 6.3, 6.7], "PBE0-D3(BJ)": [3.4, 6.0, 6.6], "r²SCAN-D4": [0.8, 4.1, 6.1], "ωB97M(2)": [-0.8, 2.8, 5.3], "CCSD(T)": [2.4, 5.4, 6.5]}}, "AlCl3": {"fastest_at_400_°C": "AlCl3 → AlCl2 + Cl", "log10 of a ceiling on the calculated channels' forward rate per second at 200, 300 and 400 °C": {"ωB97M-V": [-40.4, -30.4, -24.0], "PBE0-D3(BJ)": [-38.6, -28.8, -22.6], "r²SCAN-D4": [-38.8, -29.1, -22.9], "ωB97M(2)": [-39.3, -29.6, -23.4], "CCSD(T)": [-39.3, -29.6, -23.4]}, "notes_on_the_results": {"doubts": ["The splitting of Al2Cl6 isn't counted as decomposition. In ωB97M-V, 0.134% of the formula units in 10 Pa are single AlCl3 at 100 °C, and 99.8% at 400 °C. The total lacks their reactions with each other, and the oligomers' own channels."]}}, "H2": {"fastest_at_400_°C": "H2 → 2 H", "log10 of a ceiling on the calculated channels' forward rate per second at 200, 300 and 400 °C": {"ωB97M-V": [-39.8, -31.6, -25.8], "PBE0-D3(BJ)": [-38.0, -30.1, -24.5], "r²SCAN-D4": [-39.4, -31.3, -25.6], "ωB97M(2)": [-39.8, -31.6, -25.8], "CCSD(T)": [-40.2, -31.9, -26.1]}}}}, "simulated_growth": {"about": "Simulated every 25 °C. Growth is the metal's atoms a nm² in the last cycle, and counts from 0.15. It's unlimited, as in chemical vapour deposition, if it's over 30 or if a dose of the precursor by itself still deposits over a quarter as much after 200 to 1,900 s of it, on the shared steps, which lack any traps or routes that this cycle's add. That deposit may then still be changing, by tenfold or more. What one reactant deposits otherwise is named at about that share, and etching is a net loss of the metal. Such rates assume an endless supply of gas. Self-limited growth needn't be saturated, since the cycle may clear the residues that stop a reactant by itself. A window is where growth is self-limited, the metal's share of the deposit is within 9 at.% of the film's, the precursor doesn't go on depositing with its residues, and no foreign solid is named. One is named only if it's favoured at the end of every dose (in unlimited growth, of the precursor's), among the elements and the incomplete set of compounds, nearly all binary, that were calculated. The face also has to hold over one atom a nm² of each of its foreign elements, even if only in whole ligands, so a solid may be favoured within a window too. Of several, the one that gains most for each of its atoms is named, though another may be more stable. All four functionals put every checked deposition from a halide, a carbonyl or RuO4 too far uphill, by about half of its enthalpy's mean size, so a lack of growth, or etching, may be false even where they agree.", "doubt": "AlCl2F leaves as fast as its vapour pressure in the model allows at 150 °C in optB88-vdW. That rate is an upper bound, and the pressure can be several powers of ten off, so any etching, onset or end of growth there is unsure.", "rev-vdW-DF2": {"outcomes": {"50 to 625 °C": "no growth of Ni2Al3", "650 °C": "etching, with solid Ni3P favoured"}, "°C": [100, 150, 200, 250, 300, 350, 400], "Ni in a cycle": [0, 0, 0, 0, -0.0098, -0.01, -0.019], "Al in a cycle": [0, 0, -0.0059, -0.0065, -0.015, -0.018, -0.032], "Ni from the precursor alone": [0, 0, 0, 0, 0, 0, 0], "still_changing_in_the_last_cycle": "325 to 450 °C", "at_400_°C_where_the_cycles_give_no_growth": {"left_on_each_nm2": {"Ni*": 5.3, "NiCl2*": 3.1, "P*": 2.6, "NiCl*": 0.45}}}, "r²SCAN+rVV10": {"outcomes": {"50 to 650 °C": "no growth of Ni2Al3"}, "°C": [100, 150, 200, 250, 300, 350, 400], "Ni in a cycle": [0, 0, 0, 0, 0, 0, -0.0057], "Al in a cycle": [0, 0, 0, 0, 0, -0.0077, -0.0094], "Ni from the precursor alone": [0, 0, 0, 0, 0, 0, 0], "still_changing_in_the_last_cycle": "375, 425 to 475 and 575 to 600 °C", "at_400_°C_where_the_cycles_give_no_growth": {"left_on_each_nm2": {"Cl*": 3.9, "P*": 1.5, "NiCl2*": 0.2}}}, "optB88-vdW": {"outcomes": {"50 to 125 °C": "no growth of Ni2Al3, with solid AlF3 favoured", "150 to 400 °C": "no growth of Ni2Al3", "425 to 600 °C": "no growth of Ni2Al3, with solid Ni12P5 favoured", "625 to 650 °C": "etching, with solid Ni12P5 favoured"}, "°C": [100, 150, 200, 250, 300, 350, 400], "Ni in a cycle": [0, 0, 0, 0, -0.014, 0, -0.018], "Al in a cycle": [0, -0.012, 0, 0, -0.022, -0.05, -0.058], "Ni from the precursor alone": [0, 0, 0, 0, 0, 0, -0.016], "still_changing_in_the_last_cycle": "300 to 425 °C", "where_the_film_loses_almost_only_Al,_which_can't_last": "525 °C", "at_400_°C_where_the_cycles_give_no_growth": {"left_on_each_nm2": {"Ni*": 9.6, "P*": 4.2, "NiCl2*": 3.1, "NiCl*": 0.55}}}, "RPBE": {"outcomes": {"50 to 500 °C": "no growth of Ni2Al3", "525 to 575 °C": "etching", "600 to 650 °C": "etching; a dose converts or removes nearly all of the main solid within reach, so the amounts may depend on that assumed depth"}, "°C": [100, 150, 200, 250, 300, 350, 400], "Ni in a cycle": [0, 0, 0, -0.015, -0.015, -0.039, 0], "Al in a cycle": [0, -0.01, -0.015, -0.023, -0.024, -0.065, -0.026], "Ni from the precursor alone": [0, 0, 0, 0, 0, 0, 0], "still_changing_in_the_last_cycle": "250 to 300, 350 to 375 and 425 °C", "where_the_film_loses_almost_only_Al,_which_can't_last": "150, 200 and 400 °C", "at_400_°C_where_the_cycles_give_no_growth": {"left_on_each_nm2": {"Ni*": 12, "NiCl2*": 3.4, "NiCl*": 0.21}, "most_limiting_step": "None was confirmed. Making Al* + Cl* → AlCl* ten times faster both ways raises the growth a few cycles later from -8.6e-05 to 0.0026, the most of 10 tried that pile up no residue, but that gain fades. Over the last 20 of 200 more cycles the mean growth is -0.00049 with that haste, and -0.00035 without. No other step was followed so long."}}, "rev-vdW-DF2, if every adsorbate crowds every other": {"50 to 550 °C": "no growth of Ni2Al3", "575 to 600 °C": "no growth of Ni2Al3, with solid Ni12P5 favoured", "625 to 650 °C": "etching, with solid Ni12P5 favoured"}, "rev-vdW-DF2, if a metal atom can join or leave the film with one halogen, as at a kink": {"50 to 625 °C": "no growth of Ni2Al3", "650 °C": "etching, with solid Ni3P favoured"}}, "one_simulated_cycle": {"about": "Cycle 100 of rev-vdW-DF2's simulation at 400 °C, on each nm². Only the largest amounts are given.", "doses": [{"dose": "Ni(PF3)4", "gases_given_off_less_taken_up": {"AlCl3(g)": 0.0054}, "left_after_its_purge": {"Ni*": 5.2, "NiCl2*": 3.1, "P*": 2.6, "NiCl*": 0.47, "Cl*": 0.18}, "change_in_solids": {}}, {"dose": "AlCl3", "gases_given_off_less_taken_up": {"AlCl3(g)": -0.048, "AlCl(g)": 0.047, "AlCl2F(g)": 0.0076}, "left_after_its_purge": {"Ni*": 5.2, "NiCl2*": 3.2, "P*": 2.6, "NiCl*": 0.35, "Cl*": 0.17}, "change_in_solids": {}}, {"dose": "H2", "gases_given_off_less_taken_up": {"AlCl3(g)": 0.022, "HCl(g)": 0.0061}, "left_after_its_purge": {"Ni*": 5.3, "NiCl2*": 3.1, "P*": 2.6, "NiCl*": 0.45, "Cl*": 0.18}, "change_in_solids": {}}], "atoms_still_piling_up_in_each_cycle": {"Ni": 0.02}}, "simulated_window_up_to_400_°C": {"rev-vdW-DF2": "none", "r²SCAN+rVV10": "none", "optB88-vdW": "none", "RPBE": "none", "agreement": "No functional has one.", "rev-vdW-DF2, if every adsorbate crowds every other": "none", "rev-vdW-DF2, if a metal atom can join or leave the film with one halogen, as at a kink": "none"}}